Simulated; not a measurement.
{"material": "amorphous Hf₀.₇La₀.₃O₁.₃₅N₀.₃₄ on GaN", "family": "amorphous insulators on GaN and silicon carbide", "design": {"channel": "GaN", "host": "Hf", "guest": "La", "share": 0.3, "nitrogen": 0.2}, "what": "one periodic stack of amorphous Hf₀.₇La₀.₃O₁.₃₅N₀.₃₄ and GaN(0001), with two interfaces", "formula": "Ga120Hf28La12H18N136O59", "method": "Quenched from the melt with the learned potential PET-MAD, and partly relaxed in r²SCAN with the channel's inner planes held. The barriers use this stack's line-up, HSE06 edges for the channel, and dielectric-dependent PBE0 edges for the vibrating glass. The channel is two mirrored halves, whose backs are capped with hydrogen and face each other across a gap.", "check_against_measurements": {"summary": "Barriers for holes were compared with 18 photoemission values from three groups, mostly of simple oxides on GaN. A change of insulator within one group's values was 0.63 eV off, against 1.03 eV for predicting no change, but among the metal oxides alone it was hardly better than predicting no change. Barriers for electrons failed the same check (1.6 eV off, no better than no change), and oxynitrides, the interface's own dipole and the other properties are unchecked.", "properties": {"barrier for holes": {"bar": "missed, with an error in a change of 0.63 eV, where 0.5 was allowed and predicting no change gives 1.03", "least_change_taken_as_resolved": "0.65 eV"}}, "failed": {"barrier for electrons": "an error in a change of 1.63 eV, against a bar of 0.50 and 1.60 for predicting no change"}}, "known_limit": "Against 12 measured cases on GaN and SiC, ten of this method's conduction edges were within about 0.8 eV, as often high as low. MgO's was about 3 eV too low, and that of an oxide of Al and Ti 1.5 eV too high. So a change in the barrier for electrons between insulators was no better than predicting none.", "caveats": ["By our own rule, a cell is partly crystallised if its cations' strongest Bragg peak is over half a perfect crystal's. Glassy ones have 0.15 to 0.4 of it, and some lie between.", "The hybrid's gaps of these glasses can miss those of real films by about 2 eV either way. Silica's is 9.9 eV against a measured 8.9 (Afanas'ev and Stesmans, 2000), and MgO's barriers on GaN are 2.3 eV for holes and 0.1 for electrons, against a measured 1.2 and 2.8 (Supardan and colleagues, 2019)."], "against_photoemission": "This very pair wasn't compared. In the check's HfO₂ on GaN, the barrier for holes is 0.31 eV above the median of 2 series of measurements (whose values span 1.3 eV). Nitrogen moves the valence edge, and this design may miss by another amount.", "quench_ps": 13.8, "partly_crystallised": false, "strongest_bragg_peak_of_the_cations": 0.256, "barriers_ev": {"electrons": 1.329, "holes": -0.104}, "r2scan_gap_at_one_k_point_ev": 1.502, "largest_force_left_ev_angstrom": 0.382, "structure_from_learned_potential": {"lattice_angstrom": [[9.567, 5.524, 0.0], [-9.567, 5.524, 0.0], [0.0, 0.0, 47.395]], "sites_fractional": [["Ga", 0.9978, 0.4976, 0.593], ["Ga", 0.161, 0.8309, 0.5894], ["Ga", 0.9968, 0.994, 0.5916], ["Ga", 0.1619, 0.3266, 0.5903], ["Ga", 0.328, 0.6643, 0.5904], ["Ga", 0.3339, 0.1624, 0.5916], ["Ga", 0.4904, 0.4969, 0.5943], ["Ga", 0.6619, 0.8271, 0.5948], ["Ga", 0.4928, 0.9903, 0.5932], ["Ga", 0.6639, 0.3338, 0.5929], ["Ga", 0.8309, 0.6637, 0.5927], ["Ga", 0.8299, 0.1632, 0.5839], ["N", 0.1596, 0.6623, 0.5775], ["N", 0.3313, 0.9956, 0.5774], ["N", 0.1638, 0.1604, 0.578], ["N", 0.3267, 0.4959, 0.5783], ["N", 0.4993, 0.8289, 0.5784], ["N", 0.4992, 0.3344, 0.579], ["N", 0.6622, 0.6621, 0.5798], ["N", 0.83, 0.9952, 0.579], ["N", 0.6612, 0.1636, 0.5794], ["N", 0.8309, 0.4965, 0.5792], ["N", 0.9932, 0.829, 0.5775], ["N", 0.9969, 0.3311, 0.5775], ["Ga", 0.1658, 0.666, 0.5368], ["Ga", 0.3333, 0.9998, 0.5368], ["Ga", 0.1667, 0.1656, 0.5371], ["Ga", 0.3337, 0.4999, 0.5372], ["Ga", 0.5006, 0.833, 0.5375], ["Ga", 0.5, 0.3343, 0.5377], ["Ga", 0.6658, 0.6657, 0.5383], ["Ga", 0.8326, 0.9967, 0.5366], ["Ga", 0.6635, 0.1665, 0.5368], ["Ga", 0.8332, 0.4999, 0.5377], ["Ga", 0.9988, 0.8324, 0.5367], ["Ga", 0.0016, 0.3353, 0.5361], ["N", 0.0, 0.5, 0.5237], ["N", 0.1667, 0.8333, 0.5237], ["N", 0.0, 0.0, 0.5237], ["N", 0.1667, 0.3333, 0.5237], ["N", 0.3333, 0.6667, 0.5237], ["N", 0.3333, 0.1667, 0.5237], ["N", 0.5, 0.5, 0.5237], ["N", 0.6667, 0.8333, 0.5237], ["N", 0.5, 0.0, 0.5237], ["N", 0.6667, 0.3333, 0.5237], ["N", 0.8333, 0.6667, 0.5237], ["N", 0.8333, 0.1667, 0.5237], ["Ga", 0.0, 0.5, 0.4824], ["Ga", 0.1667, 0.8333, 0.4824], ["Ga", 0.0, 0.0, 0.4824], ["Ga", 0.1667, 0.3333, 0.4824], ["Ga", 0.3333, 0.6667, 0.4824], ["Ga", 0.3333, 0.1667, 0.4824], ["Ga", 0.5, 0.5, 0.4824], ["Ga", 0.6667, 0.8333, 0.4824], ["Ga", 0.5, 0.0, 0.4824], ["Ga", 0.6667, 0.3333, 0.4824], ["Ga", 0.8333, 0.6667, 0.4824], ["Ga", 0.8333, 0.1667, 0.4824], ["N", 0.1667, 0.6667, 0.4689], ["N", 0.3333, 1.0, 0.4689], ["N", 0.1667, 0.1667, 0.4689], ["N", 0.3333, 0.5, 0.4689], ["N", 0.5, 0.8333, 0.4689], ["N", 0.5, 0.3333, 0.4689], ["N", 0.6667, 0.6667, 0.4689], ["N", 0.8333, 1.0, 0.4689], ["N", 0.6667, 0.1667, 0.4689], ["N", 0.8333, 0.5, 0.4689], ["N", 0.0, 0.8333, 0.4689], ["N", 1.0, 0.3333, 0.4689], ["Ga", 0.1667, 0.6667, 0.4276], ["Ga", 0.3333, 1.0, 0.4276], ["Ga", 0.1667, 0.1667, 0.4276], ["Ga", 0.3333, 0.5, 0.4276], ["Ga", 0.5, 0.8333, 0.4276], ["Ga", 0.5, 0.3333, 0.4276], ["Ga", 0.6667, 0.6667, 0.4276], ["Ga", 0.8333, 1.0, 0.4276], ["Ga", 0.6667, 0.1667, 0.4276], ["Ga", 0.8333, 0.5, 0.4276], ["Ga", 0.0, 0.8333, 0.4276], ["Ga", 1.0, 0.3333, 0.4276], ["N", 0.0, 0.5, 0.4141], ["N", 0.1667, 0.8333, 0.4141], ["N", 0.0, 0.0, 0.4141], ["N", 0.1667, 0.3333, 0.4141], ["N", 0.3333, 0.6667, 0.4141], ["N", 0.3333, 0.1667, 0.4141], ["N", 0.5, 0.5, 0.4141], ["N", 0.6667, 0.8333, 0.4141], ["N", 0.5, 0.0, 0.4141], ["N", 0.6667, 0.3333, 0.4141], ["N", 0.8333, 0.6667, 0.4141], ["N", 0.8333, 0.1667, 0.4141], ["Ga", 0.0, 0.5, 0.3728], ["Ga", 0.1667, 0.8333, 0.3728], ["Ga", 0.0, 0.0, 0.3728], ["Ga", 0.1667, 0.3333, 0.3728], ["Ga", 0.3333, 0.6667, 0.3728], ["Ga", 0.3333, 0.1667, 0.3728], ["Ga", 0.5, 0.5, 0.3728], ["Ga", 0.6667, 0.8333, 0.3728], ["Ga", 0.5, 0.0, 0.3728], ["Ga", 0.6667, 0.3333, 0.3728], ["Ga", 0.8333, 0.6667, 0.3728], ["Ga", 0.8333, 0.1667, 0.3728], ["N", 0.1667, 0.6667, 0.3593], ["N", 0.3333, 1.0, 0.3593], ["N", 0.1667, 0.1667, 0.3593], ["N", 0.3333, 0.5, 0.3593], ["N", 0.5, 0.8333, 0.3593], ["N", 0.5, 0.3333, 0.3593], ["N", 0.6667, 0.6667, 0.3593], ["N", 0.8333, 1.0, 0.3593], ["N", 0.6667, 0.1667, 0.3593], ["N", 0.8333, 0.5, 0.3593], ["N", 0.0, 0.8333, 0.3593], ["N", 1.0, 0.3333, 0.3593], ["H", 0.3333, 1.0, 0.3378], ["H", 0.1667, 0.1667, 0.3378], ["H", 0.3333, 0.5, 0.3378], ["H", 0.5, 0.8333, 0.3378], ["H", 0.6667, 0.6667, 0.3378], ["H", 0.6667, 0.1667, 0.3378], ["H", 0.8333, 0.5, 0.3378], ["H", 0.0, 0.8333, 0.3378], ["H", 1.0, 0.3333, 0.3378], ["Ga", 0.0002, 0.5055, 0.0007], ["Ga", 0.1742, 0.8441, 0.9981], ["Ga", 0.0023, 0.0009, 0.0074], ["Ga", 0.1688, 0.3353, 0.0007], ["Ga", 0.3255, 0.6616, 0.0025], ["Ga", 0.3388, 0.1719, 0.9998], ["Ga", 0.5019, 0.5057, 0.9974], ["Ga", 0.6654, 0.8342, 0.9996], ["Ga", 0.4994, 0.0026, 0.9982], ["Ga", 0.666, 0.3347, 0.0071], ["Ga", 0.8352, 0.6723, 0.9957], ["Ga", 0.8377, 0.1774, 0.0016], ["N", 0.1655, 0.6735, 0.0142], ["N", 0.3379, 0.0058, 0.0141], ["N", 0.1688, 0.1691, 0.014], ["N", 0.3353, 0.5001, 0.0142], ["N", 0.4984, 0.8338, 0.0127], ["N", 0.5027, 0.3415, 0.0143], ["N", 0.6695, 0.6704, 0.0121], ["N", 0.8335, 0.0037, 0.0125], ["N", 0.6641, 0.1658, 0.0145], ["N", 0.8327, 0.5045, 0.0131], ["N", 0.0022, 0.8341, 0.0138], ["N", 0.0062, 0.3415, 0.0146], ["Ga", 0.1667, 0.6683, 0.055], ["Ga", 0.3337, 0.0001, 0.0545], ["Ga", 0.1687, 0.1686, 0.0557], ["Ga", 0.3344, 0.5001, 0.055], ["Ga", 0.4997, 0.8337, 0.0544], ["Ga", 0.4988, 0.3348, 0.0555], ["Ga", 0.6671, 0.6663, 0.0537], ["Ga", 0.8317, 0.9999, 0.0554], ["Ga", 0.6652, 0.1648, 0.0558], ["Ga", 0.835, 0.5026, 0.0551], ["Ga", 0.0006, 0.831, 0.0551], ["Ga", 0.0018, 0.3353, 0.0552], ["N", 0.0, 0.5, 0.0683], ["N", 0.1667, 0.8333, 0.0683], ["N", 0.0, 0.0, 0.0683], ["N", 0.1667, 0.3333, 0.0683], ["N", 0.3333, 0.6667, 0.0683], ["N", 0.3333, 0.1667, 0.0683], ["N", 0.5, 0.5, 0.0683], ["N", 0.6667, 0.8333, 0.0683], ["N", 0.5, 0.0, 0.0683], ["N", 0.6667, 0.3333, 0.0683], ["N", 0.8333, 0.6667, 0.0683], ["N", 0.8333, 0.1667, 0.0683], ["Ga", 0.0, 0.5, 0.1096], ["Ga", 0.1667, 0.8333, 0.1096], ["Ga", 0.0, 0.0, 0.1096], ["Ga", 0.1667, 0.3333, 0.1096], ["Ga", 0.3333, 0.6667, 0.1096], ["Ga", 0.3333, 0.1667, 0.1096], ["Ga", 0.5, 0.5, 0.1096], ["Ga", 0.6667, 0.8333, 0.1096], ["Ga", 0.5, 0.0, 0.1096], ["Ga", 0.6667, 0.3333, 0.1096], ["Ga", 0.8333, 0.6667, 0.1096], ["Ga", 0.8333, 0.1667, 0.1096], ["N", 0.1667, 0.6667, 0.1231], ["N", 0.3333, 1.0, 0.1231], ["N", 0.1667, 0.1667, 0.1231], ["N", 0.3333, 0.5, 0.1231], ["N", 0.5, 0.8333, 0.1231], ["N", 0.5, 0.3333, 0.1231], ["N", 0.6667, 0.6667, 0.1231], ["N", 0.8333, 1.0, 0.1231], ["N", 0.6667, 0.1667, 0.1231], ["N", 0.8333, 0.5, 0.1231], ["N", 0.0, 0.8333, 0.1231], ["N", 1.0, 0.3333, 0.1231], ["Ga", 0.1667, 0.6667, 0.1644], ["Ga", 0.3333, 1.0, 0.1644], ["Ga", 0.1667, 0.1667, 0.1644], ["Ga", 0.3333, 0.5, 0.1644], ["Ga", 0.5, 0.8333, 0.1644], ["Ga", 0.5, 0.3333, 0.1644], ["Ga", 0.6667, 0.6667, 0.1644], ["Ga", 0.8333, 1.0, 0.1644], ["Ga", 0.6667, 0.1667, 0.1644], ["Ga", 0.8333, 0.5, 0.1644], ["Ga", 0.0, 0.8333, 0.1644], ["Ga", 1.0, 0.3333, 0.1644], ["N", 0.0, 0.5, 0.1779], ["N", 0.1667, 0.8333, 0.1779], ["N", 0.0, 0.0, 0.1779], ["N", 0.1667, 0.3333, 0.1779], ["N", 0.3333, 0.6667, 0.1779], ["N", 0.3333, 0.1667, 0.1779], ["N", 0.5, 0.5, 0.1779], ["N", 0.6667, 0.8333, 0.1779], ["N", 0.5, 0.0, 0.1779], ["N", 0.6667, 0.3333, 0.1779], ["N", 0.8333, 0.6667, 0.1779], ["N", 0.8333, 0.1667, 0.1779], ["Ga", 0.0, 0.5, 0.2192], ["Ga", 0.1667, 0.8333, 0.2192], ["Ga", 0.0, 0.0, 0.2192], ["Ga", 0.1667, 0.3333, 0.2192], ["Ga", 0.3333, 0.6667, 0.2192], ["Ga", 0.3333, 0.1667, 0.2192], ["Ga", 0.5, 0.5, 0.2192], ["Ga", 0.6667, 0.8333, 0.2192], ["Ga", 0.5, 0.0, 0.2192], ["Ga", 0.6667, 0.3333, 0.2192], ["Ga", 0.8333, 0.6667, 0.2192], ["Ga", 0.8333, 0.1667, 0.2192], ["N", 0.1667, 0.6667, 0.2327], ["N", 0.3333, 1.0, 0.2327], ["N", 0.1667, 0.1667, 0.2327], ["N", 0.3333, 0.5, 0.2327], ["N", 0.5, 0.8333, 0.2327], ["N", 0.5, 0.3333, 0.2327], ["N", 0.6667, 0.6667, 0.2327], ["N", 0.8333, 1.0, 0.2327], ["N", 0.6667, 0.1667, 0.2327], ["N", 0.8333, 0.5, 0.2327], ["N", 0.0, 0.8333, 0.2327], ["N", 1.0, 0.3333, 0.2327], ["H", 0.3333, 1.0, 0.2542], ["H", 0.1667, 0.1667, 0.2542], ["H", 0.3333, 0.5, 0.2542], ["H", 0.5, 0.8333, 0.2542], ["H", 0.6667, 0.6667, 0.2542], ["H", 0.6667, 0.1667, 0.2542], ["H", 0.8333, 0.5, 0.2542], ["H", 0.0, 0.8333, 0.2542], ["H", 1.0, 0.3333, 0.2542], ["O", 0.9901, 0.4648, 0.6311], ["N", 0.1103, 0.1305, 0.7376], ["O", 0.8428, 0.6655, 0.6319], ["O", 0.1393, 0.2989, 0.6288], ["O", 0.9968, 0.6615, 0.7741], ["N", 0.218, 0.144, 0.9094], ["La", 0.2222, 0.4824, 0.6615], ["Hf", 0.4963, 0.2524, 0.8845], ["N", 0.4059, 0.4996, 0.7854], ["Hf", 0.5486, 0.478, 0.7592], ["O", 0.8964, 0.7213, 0.8262], ["N", 0.864, 0.7004, 0.9573], ["Hf", 0.4646, 0.8052, 0.9453], ["O", 0.2631, 0.6444, 0.7901], ["N", 0.1936, 0.8734, 0.9585], ["N", 0.469, 0.2517, 0.6889], ["O", 0.5682, 0.2133, 0.9182], ["Hf", 0.4003, 0.3433, 0.8196], ["O", 0.2476, 0.9677, 0.7313], ["Hf", 0.3421, 0.6023, 0.7529], ["La", 0.6456, 0.5369, 0.6606], ["O", 0.3198, 0.1762, 0.7932], ["O", 0.5967, 0.4244, 0.8018], ["Hf", 0.0379, 0.7132, 0.9391], ["La", 0.7528, 0.3363, 0.8063], ["Hf", 0.4188, 0.5746, 0.8862], ["O", 0.6695, 0.3703, 0.8602], ["La", 0.7073, 0.6007, 0.8532], ["O", 0.8676, 0.3438, 0.7644], ["N", 0.3599, 0.1993, 0.9616], ["Hf", 0.6309, 0.9741, 0.809], ["O", 0.3056, 0.6422, 0.9628], ["O", 0.6997, 0.956, 0.7725], ["O", 0.5591, 0.108, 0.7942], ["O", 0.1353, 0.63, 0.9124], ["O", 0.5279, 0.6243, 0.7351], ["O", 0.8913, 0.0551, 0.9143], ["N", 0.3991, 0.3038, 0.7433], ["O", 0.0301, 0.2912, 0.8612], ["La", 0.7961, 0.8121, 0.9248], ["La", 0.6173, 0.9267, 0.6678], ["Hf", 0.2916, 0.8228, 0.7146], ["N", 0.3428, 0.1645, 0.6309], ["O", 0.1748, 0.3375, 0.9615], ["O", 0.7562, 0.9826, 0.7107], ["La", 0.0477, 0.9306, 0.7657], ["O", 0.6484, 0.8389, 0.9597], ["Hf", 0.0579, 0.7126, 0.8161], ["O", 0.3457, 0.7172, 0.6828], ["O", 0.447, 0.8095, 0.738], ["O", 0.971, 0.3359, 0.9125], ["O", 0.1618, 0.6405, 0.7363], ["O", 0.0394, 0.101, 0.7912], ["Hf", 0.8481, 0.3645, 0.6611], ["Hf", 0.1764, 0.1567, 0.6486], ["O", 0.4597, 0.5072, 0.847], ["O", 0.5615, 0.7752, 0.8199], ["Hf", 0.6754, 0.8402, 0.7398], ["Hf", 0.3489, 0.8346, 0.8718], ["O", 0.7091, 0.4664, 0.7424], ["Hf", 0.3756, 0.6093, 0.8196], ["O", 0.2075, 0.2744, 0.6848], ["O", 0.8208, 0.788, 0.7472], ["O", 0.1422, 0.821, 0.6286], ["N", 0.3463, 0.9927, 0.8936], ["O", 0.4864, 0.5058, 0.959], ["O", 0.9976, 0.5026, 0.8166], ["Hf", 0.0543, 0.5094, 0.7705], ["O", 0.4712, 0.504, 0.6328], ["La", 0.9095, 0.6432, 0.7214], ["O", 0.6385, 0.6868, 0.8885], ["La", 0.6153, 0.2537, 0.7201], ["O", 0.0006, 0.8101, 0.9046], ["N", 0.1574, 0.4088, 0.752], ["O", 0.6671, 0.3326, 0.6336], ["La", 0.744, 0.154, 0.9272], ["N", 0.3017, 0.6269, 0.8585], ["O", 0.387, 0.1813, 0.8453], ["Hf", 0.2705, 0.1541, 0.7111], ["O", 0.1579, 0.7851, 0.8553], ["O", 0.6762, 0.8418, 0.633], ["O", 0.2082, 0.3286, 0.8175], ["O", 0.6948, 0.1755, 0.6747], ["O", 0.3002, 0.6666, 0.6287], ["Hf", 0.3578, 0.0473, 0.9381], ["N", 0.0456, 0.0562, 0.8607], ["Hf", 0.126, 0.4675, 0.9385], ["La", 0.0574, 0.4981, 0.8716], ["O", 0.4578, 0.9468, 0.838], ["O", 0.0058, 0.9837, 0.6312], ["O", 0.1306, 0.0093, 0.6793], ["O", 0.8423, 0.229, 0.9658], ["O", 0.8414, 0.7347, 0.6856], ["Hf", 0.0128, 0.1597, 0.8299], ["O", 0.806, 0.1234, 0.8243], ["O", 0.2018, 0.8954, 0.7996], ["O", 0.4081, 0.9745, 0.6842], ["O", 0.4752, 0.4075, 0.8993], ["N", 0.4762, 0.9765, 0.6325], ["Hf", 0.2958, 0.8191, 0.651], ["O", 0.9971, 0.3661, 0.685], ["N", 0.2472, 0.4328, 0.9081], ["O", 0.7893, 0.456, 0.6889], ["N", 0.4984, 0.9932, 0.9576], ["Hf", 0.1484, 0.9738, 0.8833], ["Hf", 0.9997, 0.8234, 0.6577], ["Hf", 0.3442, 0.342, 0.9369], ["O", 0.4553, 0.778, 0.9035], ["Hf", 0.3757, 0.0506, 0.8132], ["O", 0.0147, 0.5365, 0.9621], ["La", 0.9756, 0.2147, 0.7203], ["Hf", 0.2184, 0.2737, 0.769], ["O", 0.1196, 0.7572, 0.6831], ["Hf", 0.0657, 0.1981, 0.8958], ["Hf", 0.4948, 0.1567, 0.6538]]}, "structure_after_r2scan": {"lattice_angstrom": [[9.567, 5.524, 0.0], [-9.567, 5.524, 0.0], [0.0, 0.0, 47.395]], "sites_fractional": [["Ga", 0.9995, 0.4984, 0.5925], ["Ga", 0.1629, 0.8314, 0.5895], ["Ga", 0.999, 0.9948, 0.592], ["Ga", 0.1637, 0.3271, 0.5907], ["Ga", 0.329, 0.664, 0.5904], ["Ga", 0.3366, 0.163, 0.5916], ["Ga", 0.4931, 0.4981, 0.5946], ["Ga", 0.6635, 0.8282, 0.595], ["Ga", 0.4941, 0.9894, 0.5931], ["Ga", 0.6669, 0.3354, 0.5929], ["Ga", 0.8332, 0.6649, 0.5928], ["Ga", 0.8319, 0.1643, 0.5846], ["N", 0.1614, 0.6631, 0.5773], ["N", 0.3328, 0.9956, 0.5773], ["N", 0.1658, 0.1611, 0.578], ["N", 0.3288, 0.4961, 0.5784], ["N", 0.5004, 0.8281, 0.5783], ["N", 0.5017, 0.3357, 0.5789], ["N", 0.6643, 0.6633, 0.5799], ["N", 0.8321, 0.9962, 0.579], ["N", 0.663, 0.1643, 0.5793], ["N", 0.8328, 0.4979, 0.5789], ["N", 0.9955, 0.8301, 0.5775], ["N", 0.9991, 0.3315, 0.5775], ["Ga", 0.166, 0.6662, 0.5368], ["Ga", 0.3334, 0.9997, 0.537], ["Ga", 0.1669, 0.1655, 0.5373], ["Ga", 0.3339, 0.4998, 0.5374], ["Ga", 0.5006, 0.8329, 0.5376], ["Ga", 0.5003, 0.3346, 0.5379], ["Ga", 0.666, 0.6659, 0.5385], ["Ga", 0.8329, 0.9969, 0.537], ["Ga", 0.6637, 0.1665, 0.5371], ["Ga", 0.8333, 0.5001, 0.5378], ["Ga", 0.999, 0.8325, 0.5369], ["Ga", 0.0018, 0.3352, 0.5363], ["N", 0.0, 0.5, 0.5237], ["N", 0.1667, 0.8333, 0.5237], ["N", 0.0, 0.0, 0.5237], ["N", 0.1667, 0.3333, 0.5237], ["N", 0.3333, 0.6667, 0.5237], ["N", 0.3333, 0.1667, 0.5237], ["N", 0.5, 0.5, 0.5237], ["N", 0.6667, 0.8333, 0.5237], ["N", 0.5, 0.0, 0.5237], ["N", 0.6667, 0.3333, 0.5237], ["N", 0.8333, 0.6667, 0.5237], ["N", 0.8333, 0.1667, 0.5237], ["Ga", 0.0, 0.5, 0.4824], ["Ga", 0.1667, 0.8333, 0.4824], ["Ga", 0.0, 0.0, 0.4824], ["Ga", 0.1667, 0.3333, 0.4824], ["Ga", 0.3333, 0.6667, 0.4824], ["Ga", 0.3333, 0.1667, 0.4824], ["Ga", 0.5, 0.5, 0.4824], ["Ga", 0.6667, 0.8333, 0.4824], ["Ga", 0.5, 0.0, 0.4824], ["Ga", 0.6667, 0.3333, 0.4824], ["Ga", 0.8333, 0.6667, 0.4824], ["Ga", 0.8333, 0.1667, 0.4824], ["N", 0.1667, 0.6667, 0.4689], ["N", 0.3333, 1.0, 0.4689], ["N", 0.1667, 0.1667, 0.4689], ["N", 0.3333, 0.5, 0.4689], ["N", 0.5, 0.8333, 0.4689], ["N", 0.5, 0.3333, 0.4689], ["N", 0.6667, 0.6667, 0.4689], ["N", 0.8333, 1.0, 0.4689], ["N", 0.6667, 0.1667, 0.4689], ["N", 0.8333, 0.5, 0.4689], ["N", 0.0, 0.8333, 0.4689], ["N", 1.0, 0.3333, 0.4689], ["Ga", 0.1667, 0.6667, 0.4276], ["Ga", 0.3333, 1.0, 0.4276], ["Ga", 0.1667, 0.1667, 0.4276], ["Ga", 0.3333, 0.5, 0.4276], ["Ga", 0.5, 0.8333, 0.4276], ["Ga", 0.5, 0.3333, 0.4276], ["Ga", 0.6667, 0.6667, 0.4276], ["Ga", 0.8333, 1.0, 0.4276], ["Ga", 0.6667, 0.1667, 0.4276], ["Ga", 0.8333, 0.5, 0.4276], ["Ga", 0.0, 0.8333, 0.4276], ["Ga", 1.0, 0.3333, 0.4276], ["N", 0.0, 0.5, 0.4141], ["N", 0.1667, 0.8333, 0.4141], ["N", 0.0, 0.0, 0.4141], ["N", 0.1667, 0.3333, 0.4141], ["N", 0.3333, 0.6667, 0.4141], ["N", 0.3333, 0.1667, 0.4141], ["N", 0.5, 0.5, 0.4141], ["N", 0.6667, 0.8333, 0.4141], ["N", 0.5, 0.0, 0.4141], ["N", 0.6667, 0.3333, 0.4141], ["N", 0.8333, 0.6667, 0.4141], ["N", 0.8333, 0.1667, 0.4141], ["Ga", 0.0, 0.5, 0.3728], ["Ga", 0.1667, 0.8333, 0.3728], ["Ga", 0.0, 0.0, 0.3728], ["Ga", 0.1667, 0.3333, 0.3728], ["Ga", 0.3333, 0.6667, 0.3728], ["Ga", 0.3333, 0.1667, 0.3728], ["Ga", 0.5, 0.5, 0.3728], ["Ga", 0.6667, 0.8333, 0.3728], ["Ga", 0.5, 0.0, 0.3728], ["Ga", 0.6667, 0.3333, 0.3728], ["Ga", 0.8333, 0.6667, 0.3728], ["Ga", 0.8333, 0.1667, 0.3728], ["N", 0.1667, 0.6667, 0.3593], ["N", 0.3333, 1.0, 0.3593], ["N", 0.1667, 0.1667, 0.3593], ["N", 0.3333, 0.5, 0.3593], ["N", 0.5, 0.8333, 0.3593], ["N", 0.5, 0.3333, 0.3593], ["N", 0.6667, 0.6667, 0.3593], ["N", 0.8333, 1.0, 0.3593], ["N", 0.6667, 0.1667, 0.3593], ["N", 0.8333, 0.5, 0.3593], ["N", 0.0, 0.8333, 0.3593], ["N", 1.0, 0.3333, 0.3593], ["H", 0.3333, 1.0, 0.3378], ["H", 0.1667, 0.1667, 0.3378], ["H", 0.3333, 0.5, 0.3378], ["H", 0.5, 0.8333, 0.3378], ["H", 0.6667, 0.6667, 0.3378], ["H", 0.6667, 0.1667, 0.3378], ["H", 0.8333, 0.5, 0.3378], ["H", 0.0, 0.8333, 0.3378], ["H", 1.0, 0.3333, 0.3378], ["Ga", 0.9991, 0.5033, 0.0001], ["Ga", 0.1712, 0.8406, 0.9984], ["Ga", 0.0016, 0.9997, 0.0065], ["Ga", 0.1673, 0.3341, 0.001], ["Ga", 0.3228, 0.6585, 0.0024], ["Ga", 0.3409, 0.1706, 0.9992], ["Ga", 0.4997, 0.5042, 0.9979], ["Ga", 0.665, 0.8323, 0.9993], ["Ga", 0.4979, 0.0001, 0.9969], ["Ga", 0.6638, 0.3335, 0.0058], ["Ga", 0.834, 0.6695, 0.9957], ["Ga", 0.837, 0.1755, 0.0008], ["N", 0.1634, 0.6706, 0.0143], ["N", 0.3374, 0.0033, 0.0138], ["N", 0.1694, 0.1673, 0.0136], ["N", 0.3334, 0.4986, 0.0146], ["N", 0.497, 0.8315, 0.0124], ["N", 0.5019, 0.341, 0.0145], ["N", 0.6687, 0.669, 0.0123], ["N", 0.8327, 0.0021, 0.0126], ["N", 0.663, 0.1647, 0.0136], ["N", 0.8318, 0.5018, 0.013], ["N", 0.0007, 0.833, 0.0138], ["N", 0.0042, 0.3397, 0.0145], ["Ga", 0.1662, 0.6678, 0.0548], ["Ga", 0.334, 0.9999, 0.0542], ["Ga", 0.1688, 0.1682, 0.0552], ["Ga", 0.3341, 0.5, 0.055], ["Ga", 0.4994, 0.8335, 0.054], ["Ga", 0.499, 0.3348, 0.0553], ["Ga", 0.667, 0.6662, 0.0536], ["Ga", 0.8317, 0.9997, 0.0551], ["Ga", 0.6648, 0.1647, 0.055], ["Ga", 0.8345, 0.5019, 0.0547], ["Ga", 0.0004, 0.8311, 0.0549], ["Ga", 0.0014, 0.3352, 0.055], ["N", 0.0, 0.5, 0.0683], ["N", 0.1667, 0.8333, 0.0683], ["N", 0.0, 0.0, 0.0683], ["N", 0.1667, 0.3333, 0.0683], ["N", 0.3333, 0.6667, 0.0683], ["N", 0.3333, 0.1667, 0.0683], ["N", 0.5, 0.5, 0.0683], ["N", 0.6667, 0.8333, 0.0683], ["N", 0.5, 0.0, 0.0683], ["N", 0.6667, 0.3333, 0.0683], ["N", 0.8333, 0.6667, 0.0683], ["N", 0.8333, 0.1667, 0.0683], ["Ga", 0.0, 0.5, 0.1096], ["Ga", 0.1667, 0.8333, 0.1096], ["Ga", 0.0, 0.0, 0.1096], ["Ga", 0.1667, 0.3333, 0.1096], ["Ga", 0.3333, 0.6667, 0.1096], ["Ga", 0.3333, 0.1667, 0.1096], ["Ga", 0.5, 0.5, 0.1096], ["Ga", 0.6667, 0.8333, 0.1096], ["Ga", 0.5, 0.0, 0.1096], ["Ga", 0.6667, 0.3333, 0.1096], ["Ga", 0.8333, 0.6667, 0.1096], ["Ga", 0.8333, 0.1667, 0.1096], ["N", 0.1667, 0.6667, 0.1231], ["N", 0.3333, 1.0, 0.1231], ["N", 0.1667, 0.1667, 0.1231], ["N", 0.3333, 0.5, 0.1231], ["N", 0.5, 0.8333, 0.1231], ["N", 0.5, 0.3333, 0.1231], ["N", 0.6667, 0.6667, 0.1231], ["N", 0.8333, 1.0, 0.1231], ["N", 0.6667, 0.1667, 0.1231], ["N", 0.8333, 0.5, 0.1231], ["N", 0.0, 0.8333, 0.1231], ["N", 1.0, 0.3333, 0.1231], ["Ga", 0.1667, 0.6667, 0.1644], ["Ga", 0.3333, 1.0, 0.1644], ["Ga", 0.1667, 0.1667, 0.1644], ["Ga", 0.3333, 0.5, 0.1644], ["Ga", 0.5, 0.8333, 0.1644], ["Ga", 0.5, 0.3333, 0.1644], ["Ga", 0.6667, 0.6667, 0.1644], ["Ga", 0.8333, 1.0, 0.1644], ["Ga", 0.6667, 0.1667, 0.1644], ["Ga", 0.8333, 0.5, 0.1644], ["Ga", 0.0, 0.8333, 0.1644], ["Ga", 1.0, 0.3333, 0.1644], ["N", 0.0, 0.5, 0.1779], ["N", 0.1667, 0.8333, 0.1779], ["N", 0.0, 0.0, 0.1779], ["N", 0.1667, 0.3333, 0.1779], ["N", 0.3333, 0.6667, 0.1779], ["N", 0.3333, 0.1667, 0.1779], ["N", 0.5, 0.5, 0.1779], ["N", 0.6667, 0.8333, 0.1779], ["N", 0.5, 0.0, 0.1779], ["N", 0.6667, 0.3333, 0.1779], ["N", 0.8333, 0.6667, 0.1779], ["N", 0.8333, 0.1667, 0.1779], ["Ga", 0.0, 0.5, 0.2192], ["Ga", 0.1667, 0.8333, 0.2192], ["Ga", 0.0, 0.0, 0.2192], ["Ga", 0.1667, 0.3333, 0.2192], ["Ga", 0.3333, 0.6667, 0.2192], ["Ga", 0.3333, 0.1667, 0.2192], ["Ga", 0.5, 0.5, 0.2192], ["Ga", 0.6667, 0.8333, 0.2192], ["Ga", 0.5, 0.0, 0.2192], ["Ga", 0.6667, 0.3333, 0.2192], ["Ga", 0.8333, 0.6667, 0.2192], ["Ga", 0.8333, 0.1667, 0.2192], ["N", 0.1667, 0.6667, 0.2327], ["N", 0.3333, 1.0, 0.2327], ["N", 0.1667, 0.1667, 0.2327], ["N", 0.3333, 0.5, 0.2327], ["N", 0.5, 0.8333, 0.2327], ["N", 0.5, 0.3333, 0.2327], ["N", 0.6667, 0.6667, 0.2327], ["N", 0.8333, 1.0, 0.2327], ["N", 0.6667, 0.1667, 0.2327], ["N", 0.8333, 0.5, 0.2327], ["N", 0.0, 0.8333, 0.2327], ["N", 1.0, 0.3333, 0.2327], ["H", 0.3333, 1.0, 0.2542], ["H", 0.1667, 0.1667, 0.2542], ["H", 0.3333, 0.5, 0.2542], ["H", 0.5, 0.8333, 0.2542], ["H", 0.6667, 0.6667, 0.2542], ["H", 0.6667, 0.1667, 0.2542], ["H", 0.8333, 0.5, 0.2542], ["H", 0.0, 0.8333, 0.2542], ["H", 1.0, 0.3333, 0.2542], ["O", 0.9884, 0.4636, 0.6302], ["N", 0.1279, 0.1318, 0.7376], ["O", 0.8474, 0.668, 0.6316], ["O", 0.1457, 0.2996, 0.629], ["O", 0.0168, 0.6574, 0.7705], ["N", 0.196, 0.1225, 0.915], ["La", 0.2359, 0.4834, 0.6623], ["Hf", 0.5649, 0.3177, 0.8813], ["N", 0.428, 0.5017, 0.7843], ["Hf", 0.5661, 0.4794, 0.758], ["O", 0.9247, 0.7526, 0.8174], ["N", 0.8621, 0.6896, 0.9574], ["Hf", 0.4609, 0.7923, 0.9453], ["O", 0.2747, 0.6377, 0.79], ["N", 0.1864, 0.8647, 0.959], ["N", 0.4838, 0.2551, 0.6878], ["O", 0.5927, 0.2049, 0.9076], ["Hf", 0.4229, 0.3441, 0.8185], ["O", 0.2596, 0.9652, 0.7311], ["Hf", 0.3659, 0.6077, 0.753], ["La", 0.6529, 0.5363, 0.6611], ["O", 0.332, 0.167, 0.7963], ["O", 0.6188, 0.4409, 0.8018], ["Hf", 0.0336, 0.7037, 0.9384], ["La", 0.76, 0.3451, 0.7937], ["Hf", 0.4185, 0.5575, 0.8866], ["O", 0.7407, 0.4497, 0.8628], ["La", 0.7209, 0.6574, 0.8431], ["O", 0.8984, 0.3351, 0.7568], ["N", 0.3834, 0.199, 0.9614], ["Hf", 0.6309, 0.9464, 0.8136], ["O", 0.2997, 0.6365, 0.9631], ["O", 0.6884, 0.9175, 0.7765], ["O", 0.5765, 0.0976, 0.7986], ["O", 0.129, 0.6157, 0.9108], ["O", 0.5489, 0.6246, 0.7332], ["O", 0.8858, 0.0392, 0.91], ["N", 0.4184, 0.2979, 0.7438], ["O", 0.0286, 0.2878, 0.8598], ["La", 0.7862, 0.7944, 0.9238], ["La", 0.624, 0.925, 0.6695], ["Hf", 0.3104, 0.8249, 0.7149], ["N", 0.3492, 0.1654, 0.6307], ["O", 0.1727, 0.3328, 0.9622], ["O", 0.7709, 0.9886, 0.7127], ["La", 0.0677, 0.9332, 0.7683], ["O", 0.6475, 0.8327, 0.9595], ["Hf", 0.0682, 0.7057, 0.8135], ["O", 0.3614, 0.7211, 0.6818], ["O", 0.4679, 0.8139, 0.7362], ["O", 0.9647, 0.3223, 0.9116], ["O", 0.1849, 0.6401, 0.7347], ["O", 0.0595, 0.1128, 0.7905], ["Hf", 0.8576, 0.3658, 0.6613], ["Hf", 0.1837, 0.1577, 0.6488], ["O", 0.4658, 0.486, 0.8491], ["O", 0.5622, 0.7451, 0.8245], ["Hf", 0.6944, 0.8383, 0.7405], ["Hf", 0.322, 0.7941, 0.8739], ["O", 0.7275, 0.4469, 0.7486], ["Hf", 0.3606, 0.578, 0.8211], ["O", 0.2237, 0.277, 0.6845], ["O", 0.843, 0.7885, 0.7472], ["O", 0.1477, 0.8216, 0.6284], ["N", 0.3105, 0.9441, 0.8966], ["O", 0.4785, 0.5032, 0.96], ["O", 0.9934, 0.4865, 0.8116], ["Hf", 0.076, 0.5057, 0.768], ["O", 0.4775, 0.5065, 0.6331], ["La", 0.9261, 0.6424, 0.7214], ["O", 0.6414, 0.6808, 0.8859], ["La", 0.6211, 0.244, 0.7189], ["O", 0.9834, 0.7902, 0.9043], ["N", 0.1869, 0.4142, 0.7499], ["O", 0.6728, 0.3345, 0.6332], ["La", 0.7421, 0.1305, 0.9259], ["N", 0.2918, 0.5965, 0.8593], ["O", 0.4545, 0.2102, 0.846], ["Hf", 0.281, 0.1495, 0.711], ["O", 0.1333, 0.7288, 0.8543], ["O", 0.6801, 0.8452, 0.633], ["O", 0.2315, 0.3433, 0.817], ["O", 0.7064, 0.1732, 0.6725], ["O", 0.2978, 0.6622, 0.6283], ["Hf", 0.3457, 0.03, 0.938], ["N", 0.0841, 0.0732, 0.8598], ["Hf", 0.1206, 0.4558, 0.9369], ["La", 0.0138, 0.4776, 0.8702], ["O", 0.4478, 0.9182, 0.8412], ["O", 0.0124, 0.9852, 0.6312], ["O", 0.1386, 0.0088, 0.6791], ["O", 0.8475, 0.2149, 0.9644], ["O", 0.8488, 0.7325, 0.6857], ["Hf", 0.0302, 0.161, 0.8299], ["O", 0.8127, 0.0665, 0.8285], ["O", 0.2252, 0.8896, 0.8016], ["O", 0.4208, 0.9777, 0.6841], ["O", 0.4796, 0.4055, 0.9038], ["N", 0.4794, 0.9735, 0.6323], ["Hf", 0.3008, 0.8174, 0.6509], ["O", 0.0087, 0.3677, 0.6839], ["N", 0.2434, 0.4137, 0.9089], ["O", 0.7972, 0.4548, 0.6897], ["N", 0.4942, 0.9823, 0.9564], ["Hf", 0.1418, 0.967, 0.8877], ["Hf", 0.0066, 0.8238, 0.6579], ["Hf", 0.3409, 0.331, 0.9383], ["O", 0.4477, 0.755, 0.9043], ["Hf", 0.397, 0.0462, 0.8176], ["O", 0.0123, 0.5283, 0.9615], ["La", 0.9894, 0.2176, 0.7203], ["Hf", 0.2389, 0.2755, 0.7683], ["O", 0.1281, 0.7574, 0.683], ["Hf", 0.0687, 0.1975, 0.8954], ["Hf", 0.5031, 0.1568, 0.6529]]}, "definitions": "The barrier for holes is the channel's valence edge less the insulator's, and that for electrons is the insulator's conduction edge less the channel's. By our own rule, the glass's valence edge passes over one filled level for every 20 anions, which in oxides usually puts it 0.2 to 0.7 eV under the highest, and with nitrogen can put it further. Its conduction edge passes over up to as many empty levels that are spread over fewer than ten atoms.", "run_times": ["r²SCAN and HSE06 on the channel's crystal (4 atoms): 11 s on 16 vCPUs (Intel Xeon).", "melt, quench and vibrations of the glass with PET-MAD, 6 runs (99 atoms): 1,258 to 2,766 s each on 4 vCPUs (AMD EPYC, Intel Xeon).", "r²SCAN relaxation of the glass in the DFT code, 6 runs (99 atoms): 297 to 1,242 s each on 16 vCPUs (Intel Xeon).", "levels of the glass in the DFT code, once with HSE06 and twice with dielectric-dependent PBE0, 6 runs (99 atoms): 712 to 1,100 s each on 16 vCPUs (Intel Xeon).", "melt and quench of the insulator on the channel with PET-MAD, 10 runs (283 atoms): 1,078 to 2,027 s each on 16 vCPUs (AMD EPYC, Intel Xeon).", "r²SCAN relaxation of the stack in the DFT code, 10 runs (373 atoms): 507 to 1,505 s each on 16 vCPUs (Intel Xeon)."]}